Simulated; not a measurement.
{"formula": "BaMgGe", "space_group": "P4/nmm", "property": "phonon spectrum", "method": {"name": "harmonic phonons by finite displacements in r²SCAN", "program": "The DFT code for the forces and phonopy 4.13 for the interpolation, with our own scripts for the force constants and sums", "known_error": "In our tests on crystals that r²SCAN makes metals without moments, the entropy at 298 K was typically 2% from the measured one and at worst 13% too low (13 crystals), the highest optical frequency at Γ, without any longitudinal shift, typically 4% and at worst 14% (14), and the zone's boundary wasn't tested."}, "notes": ["The force constants are from frozen waves at 8 distinct wavevectors, on a superlattice that is at least 13 Å across.", "The electrons are smeared by 0.15 eV, which weakens any anomaly that comes from the Fermi surface.", "The sums over the modes are given whether or not the crystal survives to each temperature, and leave out anharmonicity, thermal expansion and the electrons' part.", "The k-points can move a metal's low modes far: in our tests a denser mesh raised one by half in one metal, and made a large imaginary one real in another.", "An instability that the Fermi surface causes between the calculated wavevectors could be missed, as could a weak one to a uniform strain.", "The Debye temperature is that of a Debye spectrum with the same mean frequency, and can lie far from the usual one, which rests on the sound waves.", "The dispersion's lines are in the reciprocal axes of the conventional cell, and run from Γ up to the wave that doubles the primitive cell. A point with * is interpolated, which is least sure for the lowest branches, and can make a real mode imaginary."], "caution": "Some of these results are doubtful; see the notes after them.", "values": {"has_imaginary_modes": false, "highest_frequency_cm-1": 263, "optical_frequencies_at_gamma_cm-1": [74, 74, 85, 96, 96, 103, 114, 114, 141, 194, 194, 217, 240, 240, 261], "frequencies_at_zone_boundary_cm-1": {"Z": [35, 35, 55, 56, 56, 70, 104, 104, 109, 109, 115, 143, 194, 194, 217, 239, 239, 263], "R": [61, 61, 68, 68, 77, 77, 106, 106, 119, 119, 147, 147, 215, 215, 218, 218, 238, 238], "M": [63, 63, 77, 77, 96, 96, 115, 115, 124, 124, 143, 143, 175, 175, 217, 217, 262, 262], "X": [66, 66, 68, 68, 86, 86, 106, 106, 114, 114, 145, 145, 215, 215, 218, 218, 239, 239], "A": [70, 70, 72, 72, 89, 89, 120, 120, 124, 124, 143, 143, 175, 175, 218, 218, 259, 259]}, "dispersion_cm-1": {"(ζ, 0, 0)": {"ζ = 0": [0, 0, 0, 74, 74, 85, 96, 96, 103, 114, 114, 141, 194, 194, 217, 240, 240, 261], "ζ = 1/8*": [22, 24, 37, 73, 74, 79, 98, 104, 104, 115, 120, 139, 197, 198, 217, 238, 238, 258], "ζ = 1/4*": [45, 45, 67, 71, 72, 74, 102, 107, 115, 117, 133, 137, 203, 206, 221, 231, 232, 250], "ζ = 3/8*": [59, 65, 67, 70, 74, 86, 104, 111, 111, 119, 140, 143, 210, 211, 223, 226, 231, 244], "ζ = 1/2": [66, 66, 68, 68, 86, 86, 106, 106, 114, 114, 145, 145, 215, 215, 218, 218, 239, 239]}, "(ζ, ζ, 0)": {"ζ = 0": [0, 0, 0, 74, 74, 85, 96, 96, 103, 114, 114, 141, 194, 194, 217, 240, 240, 261], "ζ = 1/8*": [30, 33, 51, 71, 76, 77, 99, 104, 111, 120, 121, 139, 192, 209, 216, 232, 239, 255], "ζ = 1/4": [54, 58, 66, 70, 85, 85, 105, 108, 123, 131, 132, 138, 187, 211, 216, 229, 237, 253], "ζ = 3/8*": [62, 64, 74, 75, 92, 96, 108, 118, 119, 130, 139, 142, 179, 187, 217, 219, 256, 259], "ζ = 1/2": [63, 63, 77, 77, 96, 96, 115, 115, 124, 124, 143, 143, 175, 175, 217, 217, 262, 262]}, "(0, 0, ζ)": {"ζ = 0": [0, 0, 0, 74, 74, 85, 96, 96, 103, 114, 114, 141, 194, 194, 217, 240, 240, 261], "ζ = 1/8*": [11, 11, 17, 71, 71, 84, 97, 97, 105, 114, 114, 141, 194, 194, 217, 239, 239, 262], "ζ = 1/4*": [22, 22, 34, 66, 66, 80, 100, 100, 109, 112, 112, 141, 194, 194, 217, 239, 239, 262], "ζ = 3/8*": [31, 31, 48, 60, 60, 75, 102, 102, 110, 110, 113, 142, 194, 194, 217, 239, 239, 263], "ζ = 1/2": [35, 35, 55, 56, 56, 70, 104, 104, 109, 109, 115, 143, 194, 194, 217, 239, 239, 263]}}, "density_of_states": {"bin_width_cm-1": 20, "percent_of_modes": [0, 1, 6, 19, 8, 17, 9, 7, 1, 6, 10, 10, 7, 0]}, "mean_frequency_cm-1": 138, "mean_frequency_by_element_cm-1": {"Ba": 77, "Mg": 212, "Ge": 124}, "debye_temperature_of_the_mean_frequency_K": 264, "widest_gap_cm-1": 28, "branch_groups": [{"branches": 12, "range_cm-1": [0, 147], "kinetic_energy_percent": {"Ba": 49, "Ge": 47}}, {"branches": 6, "range_cm-1": [175, 263], "kinetic_energy_percent": {"Mg": 92}}], "zero_point_energy_meV_per_atom": 25.6, "vibrational_free_energy_meV_per_atom": {"50 K": 25, "100 K": 19, "200 K": -4, "298 K": -39, "600 K": -191, "1000 K": -451}, "vibrational_entropy_J_per_K_mol_atoms": {"50 K": 5.5, "100 K": 15.2, "200 K": 29.5, "298 K": 38.8, "600 K": 55.9, "1000 K": 68.5}, "isochoric_heat_capacity_J_per_K_mol_atoms": {"50 K": 9.9, "100 K": 17.9, "200 K": 22.7, "298 K": 23.9, "600 K": 24.7, "1000 K": 24.8}, "isochoric_specific_heat_at_298_K_J_per_g_K": 0.306, "mean_on_site_force_constant_N_per_m": {"Ba": 54, "Mg": 67, "Ge": 70}, "rms_displacement_along_one_axis_at_298_K_Å": {"Ba": 0.11, "Mg": 0.106, "Ge": 0.099}, "rms_displacement_along_one_axis_at_0_K_Å": {"Ba": 0.042, "Mg": 0.06, "Ge": 0.045}, "rms_displacement_by_axis_at_298_K_Å": {"Ba": {"c": 0.113, "perpendicular to c": 0.108}, "Mg": {"c": 0.108, "perpendicular to c": 0.105}, "Ge": {"c": 0.105, "perpendicular to c": 0.095}}}, "structure": {"origin_choice": 2, "cell": {"a": 4.675, "c": 7.899}, "sites": [["Ba", "2c", 0.25, 0.25, 0.3379], ["Mg", "2a", 0.75, 0.25, 0], ["Ge", "2c", 0.25, 0.25, 0.795]], "relaxed_in": "r²SCAN", "starting_structure": "a measured one from the Crystallography Open Database"}, "ground_state": {"method": "r²SCAN", "program": "dft", "energy_above_hull_meV_per_atom": 0, "magnetic_order": "none"}, "notes_on_the_results": {"notes": ["The zone's boundary is listed only where a wave doubles the cell. The softest mode there has 46% of its kinetic energy on Ba, 41% on Ge and 13% on Mg, and moves the atoms mostly perpendicular to c.", "It's calculated as a metal, without LO–TO splitting, so if the real crystal has a gap, the top of each band of modes may be too low.", "The remaining notes are on the crystal's structure and ground state.", "Learned potentials relaxed some other structures of this formula and put them higher, and DFT didn't calculate them, so one may still be lower."]}, "run_times": {"this_property": ["r²SCAN single point (6 atoms, 512 k-points): 16 s on 4 vCPUs (AMD EPYC).", "r²SCAN single point, 25 runs: from 15 s (6 atoms, 512 k-points) to 77 s (24 atoms, 128 k-points) on 16 vCPUs (AMD EPYC), summing to 15 min.", "phonopy, phonon spectrum and thermal properties from given force constants (6 atoms): 2 s on 4 vCPUs (AMD EPYC).", "phonopy, phonon density of states from given force constants (6 atoms): 1 s on 4 vCPUs (AMD EPYC).", "phonopy, phonon dispersion from given force constants (6 atoms): 1 s on 4 vCPUs (AMD EPYC).", "Together these used 4.0 vCPU-hours."]}}